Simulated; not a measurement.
{"formula": "ScNiRuAl", "space_group": "Pmmm", "property": "Bader charges", "method": {"name": "r²SCAN, with Bader's analysis of the density", "program": "our DFT code", "known_error": "In our tests on over 100 crystals, our DFT code's and VASP's mean charges of an element differed by 0.01 e in the median, and by about 0.3 e at most, in perchlorates, where our DFT code's match a calculation with all the electrons."}, "notes": ["A Bader charge is not an oxidation state: in a salt it's usually smaller, and in an alloy it also counts how the atoms share the space.", "Our own script averages the atoms' charges, and gives any maximum of the density on a bond between two like atoms of a non-metal or metalloid to those atoms.", "Electrons between the atoms, as in an electride, count as an atom's unless the density has a maximum there."], "structure": {"cell": {"a": 3.169, "b": 4.23, "c": 4.222}, "sites": [["Sc", "1a", 0, 0, 0], ["Ni", "1f", 0.5, 0.5, 0], ["Ru", "1d", 0.5, 0, 0.5], ["Al", "1g", 0, 0.5, 0.5]], "relaxed_in": "r²SCAN", "starting_structure": "a calculated one from the Alexandria database"}, "values": {"mean_charges_e": {"Sc": 1.49, "Ni": -1.11, "Ru": -1.89, "Al": 1.5}, "mean_basin_volumes_Å3": {"Sc": 9.4, "Ni": 16.9, "Ru": 22.4, "Al": 7.9}}, "ground_state": {"method": "r²SCAN", "program": "our DFT code", "energy_above_hull_meV_per_atom": 8, "magnetic_order": "none"}, "run_times": {"this_property": ["Our DFT code, r²SCAN single point with Bader charges (4 atoms, 3,630 k-points): 33 s on 4 vCPUs (AMD EPYC)."]}}